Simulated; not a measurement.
{"conductor": "Mo (bcc)", "grain_boundary": "asymmetric 52.2° boundary (3 -4 0)/(2 -11 10) (Σ75)", "guest": "C", "series": ["One C atom in each repeat of the asymmetric 52.2° boundary (3 -4 0)/(2 -11 10) (Σ75) of Mo (bcc)"], "method_of_the_energies": "Plane-wave PAW DFT in our DFT code, at 0 K, without vibrations or spin–orbit coupling. The periodic cell has 296 atoms, and two boundaries about 16 Å apart, which an inversion makes alike. r²SCAN relaxed its atoms (to 0.015 eV/Å, on a coarser mesh, and without the program's test for saddles) and its third vector. The energies are single points on a mesh of 14 k-points in the whole zone, in a single layer along the normal, with a Gaussian smearing of 0.15 eV extrapolated to none, and with the search for lower electronic states on. Those in PBEsol and RPBE are on r²SCAN's structures, scaled evenly to each method's own bulk volume. The plane waves fade out smoothly around 540 eV in r²SCAN, 510 eV in PBEsol and 510 eV in RPBE. The segregation energy is the cost of moving the guest to the boundary from the perfect crystal, so a negative one favours the boundary. In the perfect crystal the guest has the lowest of 2 forms that r²SCAN relaxed, in holes that a learned potential proposed or in an atom's place. That cell is fixed, and has 144 sites and 64 k-points. Any of the host's atoms that are gained or lost count at the bulk's energy. The clean boundary has the same cutoffs and k-points.", "method_of_the_resistance": "Landauer transmission at zero bias between two semi-infinite perfect crystals, from plane-wave PAW DFT in our DFT code, in r²SCAN, PBEsol and LAK (the meta-GGA of Lebeda, Aschebrock and Kümmel), all on one structure. The junction's potential comes from a slab of 437 atoms, with about 15 Å or more of each crystal, k-points that span 38 Å or more, a Gaussian smearing of 0.1 eV and no search for lower electronic states. Each crystal's potential comes from a bulk run of its own. The plane waves fade out smoothly around 540 eV in r²SCAN, 510 eV in PBEsol and 570 eV in LAK. The conductance per area, G, is averaged over the electrons' energies at 300 K, with the atoms at rest, and is summed over 32 inequivalent k-points in r²SCAN, on a fixed mesh of 10×6. With G₁ and G₂ the perfect crystals' ballistic conductances, the specific resistance is 1/G − (1/G₁ + 1/G₂)/2, a formula that takes the arriving electrons' directions to be randomised. 1 fΩ m² is 10⁻¹⁵ Ω m². The junction is one boundary of the periodic cell, cut midway to the next on each side, and not relaxed again. The program's second, refined self-consistent run was left out.", "structure_found_by": "The clean boundary is the lowest that r²SCAN relaxed after a search on learned potentials. The learned potential PET-MAD relaxed one C atom in each of 250 of the boundary's holes, which gave 140 unlike sites that lie within 4 Å of its plane and beside a disturbed atom. This series takes that potential's three lowest, and others spread evenly over its ranks. This one was number 3 from the lowest, and r²SCAN relaxed it, with no annealing. The guests repeat with the cell.", "tests": "For three lone O and C atoms at such boundaries in Ru and Cu, finer meshes at the boundary changed the segregation energy by at most 0.025 eV (2.5%). A finer sum over k-points, with 15 Å of each crystal in place of 11, changed the added resistance by at most 3% of itself. Thicker grains weren't tested with a guest. Without one, grains about 1.7 times as thick changed the resistance by 7% in MoSi2, by 4% in Cu and by under 2% in seven other conductors. On 15 ordered grain boundaries in 11 conductors, 25 Å of each crystal in the slab changed the resistance by at most 0.5%. As a second code, SIESTA with TBtrans repeated 21 of our smaller general boundaries and faults in PBEsol, on the same structures and by the same formula. Of those, 9 had guests, and all were drawn at random. Our DFT code's whole resistance differed from SIESTA's by a median 0.9%, and by at most 19%.", "lab_check": "We found no usable measurement of what a known amount of an impurity adds to a boundary's resistance. On elemental metals' clean boundaries this method missed its lab check, as in earlier studies, since real polycrystals resisted up to several times as much. These energies haven't been compared with measurements.", "geometry": {"chosen": "At random, from the boundaries with unlike planes on the two sides that fit a small periodic cell, are turned by over 15° and lie over 10° from a symmetric one, leaving out those near Σ3 to Σ11. It stands for a general boundary, but isn't a draw from a real film's.", "lower grain": {"plane": "(3 -4 0)", "along_x": "[0 0 -1]"}, "upper grain": {"plane": "(2 -11 10)", "along_x": "[-1 -2 -2]"}, "disorientation_deg": 52.2, "that_smallest_equivalent_rotation's_axis_from_the_boundary's_normal_deg": 90, "sigma": 75, "largest_strain_of_either_grain_in_the_plane_percent": 0.0, "r²SCAN_lattice_constants_A": [3.151, 3.151, 3.151]}, "guests_per_nm2": 0.67, "segregation_energy_eV": {"r²SCAN": -2.19, "PBEsol": -2.18, "RPBE": -2.01}, "resistance": {"r²SCAN": {"specific_resistance_fOhm_m2": 0.969, "conductance_per_fOhm_m2": 0.5501, "perfect_crystal's_ballistic_conductance_per_fOhm_m2": {"lower grain": 1.19, "upper grain": 1.17}, "percent_of_channels_reflected": {"lower grain": 53.6, "upper grain": 52.9}, "percent_that_must_reflect_for_want_of_a_channel_at_the_same_wavevector_of_this_cell": {"lower grain": 6.0, "upper grain": 4.0}, "change_in_the_resistance_on_every_other_k_point_percent": -1.1}, "PBEsol": {"specific_resistance_fOhm_m2": 0.93, "conductance_per_fOhm_m2": 0.5707, "perfect_crystal's_ballistic_conductance_per_fOhm_m2": {"lower grain": 1.22, "upper grain": 1.21}, "percent_of_channels_reflected": {"lower grain": 53.4, "upper grain": 52.7}, "percent_that_must_reflect_for_want_of_a_channel_at_the_same_wavevector_of_this_cell": {"lower grain": 5.0, "upper grain": 4.0}, "change_in_the_resistance_on_every_other_k_point_percent": -0.5}, "LAK": {"specific_resistance_fOhm_m2": 1.02, "conductance_per_fOhm_m2": 0.5257, "perfect_crystal's_ballistic_conductance_per_fOhm_m2": {"lower grain": 1.15, "upper grain": 1.13}, "percent_of_channels_reflected": {"lower grain": 54.1, "upper grain": 53.4}, "percent_that_must_reflect_for_want_of_a_channel_at_the_same_wavevector_of_this_cell": {"lower grain": 6.0, "upper grain": 4.0}, "change_in_the_resistance_on_every_other_k_point_percent": -1.0}}, "its_range_across_methods_as_percent_of_their_mean": 9.5, "resistivity_that_one_such_boundary_across_a_line_every_10_nm_would_add_uOhm_cm": {"r²SCAN": 9.69, "PBEsol": 9.3, "LAK": 10.2}, "the_clean_boundary": {"r²SCAN_energy_J_m2": 2.03, "specific_resistance_fOhm_m2": {"r²SCAN": 0.945, "PBEsol": 0.906, "LAK": 0.999}}, "added_resistance": {"fOhm_m2": {"r²SCAN": 0.024, "PBEsol": 0.024, "LAK": 0.023}, "as_percent_of_the_clean": {"r²SCAN": 2.6, "PBEsol": 2.6, "LAK": 2.3}, "agreement": "Every method has the resistance rise.", "fOhm_m2_on_every_other_k_point": {"r²SCAN": 0.017, "PBEsol": 0.019, "LAK": 0.015}}, "the_boundary": {"about": "In r²SCAN, against the perfect crystal with as many atoms. An atom is disturbed if its dozen or so nearest neighbours lie, as a root mean square, over 0.27 Å from their places on either side. Those counts, the distances and the holes are of the host's atoms alone. A guest's neighbours reach to 1.25 times its shortest bond to another element, allowing for the atoms' sizes.", "guests": [{"height_over_the_boundary's_plane_A": -0.2, "neighbours_A": [["Mo", 2.09], ["Mo", 2.11], ["Mo", 2.11], ["Mo", 2.16], ["Mo", 2.17], ["Mo", 2.19]], "Voronoi_volume_A3": 10.0, "Bader_charge_e": -1.56}], "the_guest_in_the_bulk": {"sort": "an added atom", "neighbours_A": [["Mo", 1.95], ["Mo", 1.95], ["Mo", 2.18], ["Mo", 2.18], ["Mo", 2.18], ["Mo", 2.18]], "Voronoi_volume_A3": 9.2, "Bader_charge_e": -1.56}, "farthest_that_a_host_atom_moved_A": 0.4, "with_the_guests": {"repeat's_area_A2": 148.9, "excess_volume_A3_per_A2": 0.26, "disturbed_atoms_per_nm2": 31.6, "thickness_of_their_layer_A": 5.3, "change_in_pairs_within_3.8_A_per_nm2": {"Mo–Mo": -7.4}, "shortest_distances_A": {"Mo–Mo": {"here": 2.39, "in_the_bulk": 2.73}}, "roomiest_hole's_distance_to_its_atoms_A": {"here": 2.23, "in_the_bulk": 1.76}}, "clean": {"repeat's_area_A2": 148.9, "excess_volume_A3_per_A2": 0.23, "disturbed_atoms_per_nm2": 31.6, "thickness_of_their_layer_A": 5.2, "change_in_pairs_within_3.8_A_per_nm2": {"Mo–Mo": -7.4}, "shortest_distances_A": {"Mo–Mo": {"here": 2.39, "in_the_bulk": 2.73}}, "roomiest_hole's_distance_to_its_atoms_A": {"here": 2.23, "in_the_bulk": 1.76}}}, "structure": {"repeat_in_the_plane_A": [[9.4523, 0.0, 0.0], [-3.1508, 15.7539, 0.0]], "lower_crystal": {"fills_the_heights_below_A": -0.158, "vectors_A": [[-3.1508, 0.0, 0.0], [0.0, -15.7539, 0.0], [1.5754, -2.2055, 0.3151]], "atoms_A": [["Mo", 4.726, 7.877, 0.0]]}, "atoms_between_A": [["Mo", 4.727, 7.88, -0.004], ["Mo", -1.575, 7.877, 0.0], ["Mo", 1.574, 7.874, 0.004], ["Mo", 3.18, 5.675, 0.296], ["Mo", 6.329, 5.673, 0.298], ["Mo", 0.031, 5.671, 0.305], ["Mo", 1.616, 3.462, 0.6], ["Mo", 4.766, 3.467, 0.606], ["Mo", 7.917, 3.461, 0.61], ["Mo", 3.169, 1.253, 0.922], ["Mo", 6.311, 1.253, 0.93], ["Mo", 0.012, 1.251, 0.933], ["Mo", -1.6, 14.808, 1.275], ["Mo", 4.697, 14.811, 1.28], ["Mo", 1.549, 14.811, 1.286], ["Mo", -0.048, 12.623, 1.594], ["Mo", 6.253, 12.62, 1.595], ["Mo", 3.101, 12.614, 1.61], ["Mo", -1.624, 10.402, 1.891], ["Mo", 4.682, 10.406, 1.906], ["Mo", 1.533, 10.401, 1.91], ["Mo", 0.007, 8.177, 2.204], ["Mo", 6.29, 8.177, 2.207], ["Mo", 3.155, 8.174, 2.214], ["Mo", 7.922, 5.979, 2.519], ["Mo", 4.767, 5.991, 2.52], ["Mo", 1.621, 5.97, 2.528], ["Mo", 3.217, 3.809, 2.781], ["Mo", 6.368, 3.813, 2.793], ["Mo", 0.065, 3.798, 2.8], ["Mo", 1.621, 1.566, 3.079], ["Mo", 4.772, 1.566, 3.098], ["Mo", 7.912, 1.554, 3.112], ["Mo", 6.248, 15.114, 3.502], ["Mo", -0.047, 15.113, 3.534], ["Mo", 3.081, 15.119, 3.553], ["Mo", -1.663, 12.943, 3.8], ["Mo", 4.635, 12.974, 3.819], ["Mo", 1.465, 12.97, 3.831], ["Mo", -0.085, 10.739, 4.056], ["Mo", 6.211, 10.744, 4.071], ["Mo", 3.07, 10.687, 4.081], ["Mo", -1.604, 8.467, 4.345], ["Mo", 1.612, 8.438, 4.403], ["Mo", 4.71, 8.477, 4.427], ["Mo", 6.399, 6.254, 4.779], ["Mo", 3.242, 6.276, 4.781], ["Mo", 0.092, 6.242, 4.807], ["Mo", 4.871, 4.136, 4.997], ["Mo", 8.03, 4.115, 5.022], ["Mo", 1.726, 4.095, 5.024], ["Mo", 3.285, 1.913, 5.149], ["Mo", 0.146, 1.89, 5.158], ["Mo", 6.418, 1.93, 5.187], ["Mo", -1.739, 15.402, 5.746], ["Mo", 4.423, 15.374, 5.995], ["Mo", 2.898, 13.092, 6.018], ["Mo", 6.099, 13.309, 6.105], ["Mo", -0.232, 13.226, 6.146], ["Mo", 1.393, 10.968, 6.205], ["Mo", 4.563, 11.057, 6.209], ["Mo", -1.778, 11.06, 6.214], ["Mo", -0.09, 8.774, 6.33], ["Mo", 1.241, 15.502, 6.409], ["Mo", 6.271, 8.742, 6.47], ["Mo", 3.192, 8.731, 6.659], ["Mo", 4.965, 6.554, 7.122], ["Mo", -1.313, 6.587, 7.201], ["Mo", 8.251, 1.915, 7.219], ["Mo", 3.483, 4.298, 7.22], ["Mo", 1.815, 6.378, 7.242], ["Mo", 0.306, 4.168, 7.263], ["Mo", 2.033, 1.879, 7.264], ["Mo", 6.673, 4.423, 7.296], ["Mo", 5.137, 2.219, 7.318], ["C", 2.99, 14.698, 7.39], ["Mo", 1.105, 8.791, 8.405], ["Mo", -1.587, 9.463, 8.438], ["Mo", 2.669, 11.051, 8.468], ["Mo", 5.243, 10.191, 8.478], ["Mo", 4.225, 13.273, 8.506], ["Mo", 6.808, 12.401, 8.511], ["Mo", -0.037, 11.663, 8.519], ["Mo", -1.126, 14.686, 8.613], ["Mo", 1.427, 13.865, 8.65], ["Mo", 5.78, 15.434, 8.786], ["Mo", 6.218, 0.35, 8.938], ["Mo", 3.51, 1.026, 9.241], ["Mo", 0.758, 1.934, 9.409], ["Mo", 7.601, 2.744, 9.46], ["Mo", 2.324, 4.115, 9.55], ["Mo", 4.974, 3.403, 9.583], ["Mo", -0.288, 4.935, 9.664], ["Mo", 3.95, 6.302, 9.705], ["Mo", 6.53, 5.633, 9.712], ["Mo", 1.406, 6.968, 10.121], ["Mo", -1.185, 7.73, 10.212], ["Mo", 5.641, 8.429, 10.241], ["Mo", 3.091, 9.22, 10.415], ["Mo", 0.457, 10.011, 10.599], ["Mo", 7.283, 10.726, 10.655], ["Mo", 4.664, 11.467, 10.695], ["Mo", 2.036, 12.21, 10.778], ["Mo", -0.62, 12.938, 10.832], ["Mo", 6.218, 13.679, 10.88], ["Mo", 3.583, 14.402, 10.99], ["Mo", 0.938, 15.108, 11.124], ["Mo", 1.431, 0.087, 11.259], ["Mo", 8.222, 0.823, 11.352], ["Mo", 5.597, 1.565, 11.491], ["Mo", 2.951, 2.292, 11.612], ["Mo", 0.318, 3.052, 11.722], ["Mo", 7.142, 3.787, 11.808], ["Mo", 4.507, 4.527, 11.878], ["Mo", 1.906, 5.237, 12.005], ["Mo", -0.731, 5.972, 12.137], ["Mo", 6.112, 6.703, 12.209], ["Mo", 3.521, 7.449, 12.336], ["Mo", 0.907, 8.186, 12.492], ["Mo", -1.72, 8.925, 12.585], ["Mo", 5.141, 9.662, 12.681], ["Mo", 2.541, 10.412, 12.785], ["Mo", -0.101, 11.159, 12.897], ["Mo", 6.722, 11.899, 12.974], ["Mo", 4.108, 12.626, 13.061], ["Mo", 1.467, 13.353, 13.16], ["Mo", -1.175, 14.091, 13.256], ["Mo", 5.639, 14.815, 13.353], ["Mo", 3.003, 15.543, 13.468], ["Mo", 3.52, 0.52, 13.584], ["Mo", 0.872, 1.249, 13.684], ["Mo", 7.694, 1.985, 13.793], ["Mo", 5.067, 2.719, 13.897], ["Mo", 2.444, 3.456, 14.004], ["Mo", -0.188, 4.193, 14.112], ["Mo", 6.635, 4.928, 14.216], ["Mo", 4.027, 5.664, 14.316], ["Mo", 1.414, 6.399, 14.437], ["Mo", -1.211, 7.136, 14.547], ["Mo", 5.628, 7.878, 14.654], ["Mo", 3.025, 8.618, 14.764], ["Mo", 0.403, 9.36, 14.874], ["Mo", 7.227, 10.099, 14.98], ["Mo", 4.611, 10.836, 15.079], ["Mo", 1.992, 11.573, 15.185], ["Mo", -0.64, 12.306, 15.286], ["Mo", 6.181, 13.042, 15.39], ["Mo", 3.55, 13.773, 15.487], ["Mo", 0.914, 14.5, 15.59], ["Mo", -1.723, 15.231, 15.695]], "upper_crystal": {"fills_the_heights_above_A": 15.748, "vectors_A": [[-9.4523, 0.0, 0.0], [3.1508, -15.7539, 0.0], [-2.6256, 0.7352, 0.105]], "atoms_A": [["Mo", 1.428, -0.523, 15.695]]}}, "run_times": ["relaxations of the guest in the boundary's holes, on the learned potential PET-MAD (296 atoms): 658 s on 32 vCPUs (AMD EPYC).", "r²SCAN relaxation of the boundary with its guest, in our DFT code (296 atoms): 29 s on one H200.", "r²SCAN single points of the grains' perfect crystals, in our DFT code, 2 runs (1 atoms): 7 to 11 s each on one H200.", "r²SCAN relaxation of the clean boundary, in our DFT code (294 atoms): 13 s on one H200.", "relaxations of the guest in the perfect crystal's holes, on the learned potential PET-MAD (145 atoms): 44 s on 32 vCPUs (AMD EPYC).", "r²SCAN relaxation of the guest in the perfect crystal, in our DFT code, 2 runs (144 to 145 atoms): 14 to 24 s each on one H200.", "r²SCAN single point of the perfect supercell, in our DFT code, 2 runs (144 atoms): 8 to 79 s each on one H200.", "r²SCAN single point of the guest in the perfect crystal, in our DFT code (145 atoms): 89 s on one H200.", "PBEsol relaxation of the bulk, in our DFT code (1 atoms): 7 s on 16 vCPUs (AMD EPYC).", "PBEsol single point of the guest in the perfect crystal, in our DFT code (145 atoms): 55 s on one H200.", "PBEsol single point of the perfect supercell, in our DFT code (144 atoms): 38 s on one H200.", "RPBE relaxation of the bulk, in our DFT code (1 atoms): 9 s on 16 vCPUs (AMD EPYC).", "RPBE single point of the guest in the perfect crystal, in our DFT code (145 atoms): 60 s on one H100.", "RPBE single point of the perfect supercell, in our DFT code (144 atoms): 38 s on one H200.", "r²SCAN single point of the bicrystal with its guests, in our DFT code (296 atoms): 184 s on one H100.", "PBEsol single point of the bicrystal with its guests, in our DFT code (296 atoms): 100 s on one H200.", "PBEsol single points of the grains' perfect crystals, in our DFT code (1 atoms): 12 s on one H200.", "RPBE single point of the bicrystal with its guests, in our DFT code (296 atoms): 97 s on one H200.", "RPBE single points of the grains' perfect crystals, in our DFT code (1 atoms): 12 s on one H200.", "r²SCAN single point of the bicrystal, in our DFT code (294 atoms): 154 s on one H200.", "PBEsol single point of the bicrystal, in our DFT code (294 atoms): 83 s on one H200.", "RPBE single point of the bicrystal, in our DFT code (294 atoms): 97 s on one H100.", "r²SCAN transmission in our DFT code, 2 runs (436 to 437 atoms): 514 to 521 s each on one H200.", "PBEsol transmission in our DFT code, 2 runs (436 to 437 atoms): 451 to 473 s each on one H200.", "LAK transmission in our DFT code (437 atoms): 1,030 s on one H100.", "LAK transmission in our DFT code (436 atoms): 591 s on one H200.", "r²SCAN relaxation of the boundary with its guests taken out again, in our DFT code (294 atoms): 28 s on one H200."]}